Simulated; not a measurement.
{"formula": "Ba2LaBiO6", "space_group": "C2/m", "property": "point defect", "of": {"defect": "La on Ba's site"}, "method": {"name": "HSE06 supercell at one k-point, with the atoms held where r²SCAN left them after a search in PBEsol, and corrected for its size", "program": "VASP 6.6.1, with our DFT code for the band gap and the permittivities, and pydefect 0.10.1 for the correction", "known_error": "This sort of defect wasn't checked systematically, but donors' levels deeper than 0.1 eV were 0.3 eV from measured ones on average, and anion vacancies' 0.5 eV."}, "notes": ["Charges from +1 to −1 were calculated, in a supercell of 60 atoms whose images lie 10.7 Å apart. There, at one mean-value k-point, away from Γ, VASP relaxed nine defect structures with PBEsol, and then, with r²SCAN, the best at each charge that the defect held. A relaxation stops, often at its first step in the second functional, once it is predicted to gain under 4 meV more in the first or 8 meV in the second, and that gain is counted. One that runs out of steps may have up to 50 meV left. The size correction (after Kumagai and Oba) uses a static permittivity of 19 to 29 by axis.", "Where La has a partly filled d or f shell, its levels are less sure, since its structures and spins are r²SCAN's, and a hybrid too can misplace such a shell.", "This La has its usual valence at a charge of +1, so at −1 the last electrons may be trapped on the host's atoms beside it. Only the nearest neighbours are listed, so longer bonds may be left out.", "In such a compound of Bi, HSE06's gap may be too wide as well as too narrow, and the levels' depths err with it.", "The remaining notes are on the crystal's structure and ground state.", "The gap in r²SCAN is typically 20 to 30% too narrow, by our tests."], "caution": "Some of these results are doubtful; see the notes after them.", "structure": {"cell": {"a": 10.715, "b": 6.205, "c": 6.27, "beta": 125.11}, "sites": [["Ba", "4i", 0.2475, 0, 0.739], ["La", "2a", 0, 0, 0], ["Bi", "2d", 0, 0.5, 0.5], ["O", "4i", 0.266, 0, 0.1887], ["O", "8j", 0.043, 0.2613, 0.3099]], "relaxed_in": "r²SCAN", "starting_structure": "a calculated one from the Materials Project"}, "values": {"host_band_gap_eV": 3.5, "stable_charges": null, "transition_levels": [{"charges": "+1/-1", "above_valence_band_eV": null, "below_conduction_band_eV": null}]}, "ground_state": {"method": "r²SCAN", "program": "our DFT code", "energy_above_hull_meV_per_atom": 0, "magnetic_order": "none"}, "notes_on_the_results": {"notes": ["VASP then ran HSE06 on two of the defect's structures and on the perfect cell, with the atoms held. Those are the states that were stable in r²SCAN or might become so, and the hybrid hasn't tested any other charge. The valence-band top is the perfect cell's highest level, moved by r²SCAN's step from its k-point to the true top, and the gap of 3.5 eV is HSE06's by our DFT code. These values leave out spin–orbit coupling, which narrows the ground state's gap by 0.03 eV.", "The study in r²SCAN has these doubts. At a charge of −1, but for the move of the conduction-band bottom to HSE06's, electrons are bound hardly more deeply than in the perfect crystal, if at all, and may lie on the host. So that charge isn't counted. Whether a charge more negative than 0 is stable isn't known, since that turns on an energy that this method can't give. The hybrid ran only on its structures, so a level beside a charge of −1 isn't settled here either.", "As the Fermi level rises through the gap, the defect's charge seems to go from +1 to −1. (+1/−1) isn't settled: at a charge of 0, the search for a trapped electron found only one that has at most a quarter of its orbital on any one atom, and whose depth this method can't give. Such a carrier can still be a small polaron that one atom shares with its neighbours. By r²SCAN or r²SCAN+rVV10, with the self-interaction taken out, most that we examined had over two thirds of their orbital on seven atoms. Whatever that state's energy, the charges +1 and −1 cross 2.77 eV above the valence-band top and 0.73 eV below the conduction-band bottom, so the donor level is at least that deep. The charge of −1 may not be stable at all, since the state at a charge of 0 may lie lower.", "Counting from the valence-band top, the study from r²SCAN's energies, in the same gap, has (+1/−1) unsettled at 2.86 eV. Not all of that study's levels are settled.", "At a charge of +1, it has 7 O at 2.46 to 3.25 Å, where Ba had 7 O at 2.71 to 3.15 Å. At a charge of −1, it has 6 O at 2.32 to 3.35 Å, where Ba had 7 O at 2.71 to 3.15 Å (of which 1 O is now 3.37 Å away)."]}, "run_times": {"this_property": ["Our DFT code, r²SCAN single point (10 atoms, 60 k-points): 8 s on 4 vCPUs (AMD EPYC).", "Our DFT code, HSE06 single point with band energies (10 atoms, 60 k-points, bands at 6 k-points): 86 s on 16 vCPUs (AMD EPYC).", "Our DFT code, r²SCAN single point with band energies (10 atoms, 5×5×5 k-mesh, bands at 4 k-points): 12 s on 4 vCPUs (AMD EPYC).", "Our DFT code, r²SCAN DFPT Γ-point phonons, permittivity and Born charges with their ground state (10 atoms, 96 k-points, further k-points of its own for the field's response): 30 s on 16 vCPUs (AMD EPYC).", "pydefect, finite-size charge corrections, 18 runs: 2 to 3 s each on 4 vCPUs, summing to 40 s.", "Its runs, timed or not, include those on the perfect crystal, and the semilocal search for the defect's structures."]}}